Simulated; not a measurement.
{"material": "P4₂/mnm IrO₂(110) on Fm-3m LaBi(100)", "family": "joints between two conductors", "design": {"substrate": "LaBi", "film": "IrO2", "fit": 1}, "method": "One abrupt interface between two stoichiometric slabs in vacuum, at 0 K, with the film strained to the substrate. Indices are on the axes of each space group's standard setting. Each crystal was relaxed beforehand in r²SCAN+rVV10 in VASP. The learned potential PET-MAD ranked its faces and endings, and with D3 chose the arrangement, and but for magnetic metals and some other magnets set the film's thinning and inner displacements and each slab's far face, which DFT holds as they are. r²SCAN+rVV10 in our DFT code (PAW, 480 eV, dipole correction) relaxed up to 6 Å on each side of the interface, and the same atoms of each slab alone, for up to three pairs of endings. The values are those of the pair with the highest work of separation less the cost of its two cuts, which is the potential's less what the bare slabs gain in DFT.", "check_against_measurements": {"summary": "The works were compared with published values for 30 pairs. The 6 pairs of solid elements, whose values rest on estimated surface energies, were 0.27 J/m² off (root mean square), but the 24 of a metal on a carbide, nitride or boride, mostly measured as liquid drops and then raised by 28% (the median by which the solid metals' calculated surface energies exceed their liquids' measured surface tensions), were 1.3 J/m² too high on average, and their differences hardly beat predicting none (1.15 against 1.26 J/m²). The work functions of 41 faces, nearly all of elements, were 0.31 eV off, and 0.11 eV too low on average. Works between other compounds, and the distance, are unchecked. About a fifth of the library was added after this comparison: most of its magnets, ordered alloys and semimetals, every crystal of over 24 atoms, and those with Pr, Nd or a noble gas.", "properties": {"work of separation": {"bar": "missed, with an error in a change of 1.18 J/m², against a bar of 0.45 and 1.44 for predicting no change", "least_change_taken_as_resolved": "1.45 J/m²"}, "contact potential": {"bar": "missed, with an error in a change of 0.41 eV, against a bar of 0.30 and 0.82 for predicting no change", "least_change_taken_as_resolved": "0.45 eV"}}}, "warnings": ["Nothing tests how far the two crystals would react in time, or whether this interface could be grown. Other faces, endings or oxygen contents can give very different values."], "caution": "Some of these results are doubtful; see the notes after them.", "substrate": {"formula": "LaBi", "space_group": "Fm-3m", "lattice_lengths_A": [6.63, 6.63, 6.63], "face": "(100)", "cells_in_the_ending": 1, "outer_planes_before_relaxing": "LaBi, LaBi at 3.3 Å", "on_the_relaxed_bare_face": "each element's outermost atom lies at a depth of 0.0 Å for Bi and 0.2 Å for La", "bare_work_function_eV": 3.84}, "film": {"formula": "IrO2", "space_group": "P4_2/mnm", "lattice_lengths_A": [4.47, 4.47, 3.159], "face": "(110)", "cells_in_the_ending": 1, "outer_planes_before_relaxing": "O, Ir₂O₂ at 1.2 Å, O at 2.4 Å", "on_the_relaxed_bare_face": "each element's outermost atom lies at a depth of 0.0 Å for O and 1.1 Å for Ir", "note": "The lattice lengths are the unstrained crystal's, and the bare levels the strained film's.", "bare_work_function_eV": 6.22}, "fit": "2 cells of IrO₂(110) on 2 of LaBi(100), with [1-10] along [001], in 44.0 Å² and 64 atoms; the film is strained by +5.0% and +4.9% in the plane and −2.0% along its normal", "values": {"work_of_separation_J_per_m2": 2.8, "shortest_distance_across_A": 2.26, "contact_potential_eV": 2.38}, "standard_errors": {"contact_potential_eV": 0.05}, "definitions": {"work_of_separation_J_per_m2": "The energy to part the interface into two relaxed slabs, with the film still strained.", "shortest_distance_across_A": "The shortest distance between an atom of the substrate and one of the film.", "contact_potential_eV": "The film's work function less the substrate's, on the bare faces that join.", "standard_errors": "Rough allowances for tied endings, a field in a slab, charge in r²SCAN's bands or a semimetal's gap on the k-mesh. They aren't statistical, and leave out the method's own error."}, "search": ["the learned potential PET-MAD, with D3's dispersion, relaxed 32 placings, and has a work of separation of 2.89 J/m² for this one", "LaBi ends, before relaxing and in one cell of its face, in LaBi, LaBi at 3.3 Å", "IrO₂ ends, before relaxing and in one cell of its face, in O, Ir₂O₂ at 1.2 Å, O at 2.4 Å"], "other_endings": [], "bonding": "shortest distance across 2.26 Å (O–La, the film's atom first); contacts within 1.17 times their covalent radii and 0.7 Å of both atoms' shortest: O–La 13.6 per nm² at 2.26–2.55 Å, Ir–La 4.5 per nm² at 2.79–2.91 Å, Ir–Bi 4.5 per nm² at 3.03–3.04 Å", "structure": {"cell_A": [[4.688, 4.688, 0.0], [-4.688, 4.688, 0.0], [0.0, 0.0, 36.0]], "symbols": "La Bi La Bi La Bi La Bi La Bi La Bi La Bi La Bi O Ir Ir O O O O Ir Ir O O O O Ir Ir O O O O Ir Ir O O O O Ir Ir O O O O Ir Ir O O O O Ir Ir O O O O Ir Ir O O O", "substrate_atoms": 16, "positions_from_the_learned_potential_A": [[2.34, 2.36, 6.67], [-0.0, 4.7, 6.54], [-0.0, 0.01, 9.82], [2.34, 2.35, 9.88], [2.3, 2.35, 13.12], [4.68, 4.69, 13.37], [2.7, 4.98, 16.63], [0.18, 3.13, 15.9], [-2.35, 2.36, 6.67], [-0.0, 0.02, 6.54], [-0.0, 4.7, 9.82], [-2.35, 2.35, 9.88], [-2.3, 2.38, 13.09], [0.01, 4.7, 13.07], [-2.56, 4.68, 16.77], [-0.04, 6.69, 15.44], [-2.31, 6.92, 29.46], [0.03, 9.27, 28.28], [-1.13, 5.75, 28.37], [0.33, 7.21, 28.41], [-2.6, 4.29, 28.41], [-2.31, 6.92, 27.16], [0.02, 9.25, 26.38], [-2.32, 6.91, 25.23], [1.2, 8.08, 25.23], [-2.04, 4.85, 25.24], [-0.26, 6.63, 25.23], [0.02, 9.25, 24.06], [-2.32, 6.9, 23.28], [0.02, 9.25, 22.13], [-1.14, 5.73, 22.09], [0.31, 7.19, 22.11], [-2.6, 4.28, 22.12], [-2.3, 6.91, 20.93], [-0.0, 9.23, 20.2], [-2.3, 6.91, 18.93], [1.13, 8.01, 19.04], [-2.04, 4.82, 19.0], [-0.28, 6.59, 18.83], [0.02, 9.25, 17.76], [0.04, 4.58, 29.46], [2.38, 6.93, 28.28], [1.21, 3.41, 28.37], [2.67, 4.87, 28.41], [-0.25, 1.95, 28.41], [0.03, 4.58, 27.16], [2.36, 6.9, 26.38], [0.03, 4.57, 25.23], [3.54, 5.74, 25.23], [0.31, 2.5, 25.24], [2.09, 4.28, 25.23], [2.37, 6.91, 24.06], [0.02, 4.56, 23.28], [2.37, 6.91, 22.13], [1.2, 3.4, 22.09], [2.66, 4.85, 22.12], [-0.26, 1.94, 22.1], [0.05, 4.6, 20.89], [2.35, 6.9, 20.2], [0.04, 4.53, 18.87], [-1.09, 1.12, 19.06], [0.36, 2.51, 18.95], [2.12, 4.28, 18.84], [2.38, 6.98, 17.79]], "relaxed_positions_A": [[2.34, 2.36, 6.67], [-0.0, 4.7, 6.54], [-0.0, 0.01, 9.82], [2.34, 2.35, 9.88], [2.35, 2.28, 13.25], [4.62, 4.74, 13.21], [3.07, 4.53, 16.66], [0.85, 2.31, 16.59], [-2.35, 2.36, 6.67], [-0.0, 0.02, 6.54], [-0.0, 4.7, 9.82], [-2.35, 2.35, 9.88], [-2.48, 2.3, 13.07], [-0.07, 4.55, 13.1], [-2.15, 4.0, 16.95], [0.14, 6.18, 15.6], [-2.15, 6.35, 29.61], [0.19, 8.7, 28.43], [-0.98, 5.18, 28.52], [0.48, 6.64, 28.56], [-2.44, 3.72, 28.55], [-2.16, 6.35, 27.3], [0.18, 8.68, 26.53], [-2.16, 6.34, 25.37], [1.35, 7.51, 25.37], [-1.88, 4.28, 25.38], [-0.1, 6.06, 25.37], [0.18, 8.68, 24.2], [-2.16, 6.34, 23.42], [0.18, 8.68, 22.29], [-0.99, 5.17, 22.25], [0.47, 6.63, 22.29], [-2.45, 3.71, 22.27], [-2.08, 6.37, 21.08], [0.15, 8.63, 20.38], [-2.21, 6.36, 19.06], [1.27, 7.41, 19.23], [-1.91, 4.24, 19.19], [-0.14, 6.01, 18.94], [0.24, 8.67, 17.97], [0.19, 4.01, 29.61], [2.53, 6.36, 28.43], [1.37, 2.84, 28.52], [2.82, 4.3, 28.56], [-0.1, 1.38, 28.55], [0.19, 4.01, 27.3], [2.52, 6.33, 26.53], [0.18, 4.0, 25.37], [3.7, 5.17, 25.37], [0.46, 1.93, 25.38], [2.24, 3.71, 25.37], [2.52, 6.34, 24.2], [0.18, 3.99, 23.42], [2.53, 6.34, 22.29], [1.36, 2.83, 22.25], [2.82, 4.28, 22.29], [-0.1, 1.37, 22.28], [0.22, 4.07, 21.08], [2.48, 6.3, 20.38], [0.21, 3.95, 19.07], [-0.93, 0.53, 19.27], [0.49, 1.95, 19.43], [2.28, 3.75, 18.95], [2.55, 6.39, 17.99]], "largest_force_eV_per_A": 0.035}, "notes_on_the_results": {"warnings": ["LaBi has few states at its Fermi level, which its faces, strain or doping can therefore move, and it's calculated without spin–orbit coupling. On this k-mesh its slab shows a gap of 0.11 eV, within which that level is unsure, and the standard errors allow half of it.", "The joined cell has rearranged, moving an atom of Bi in LaBi by 2.5 Å, and another search could end elsewhere."]}, "run_times": ["structure search with the learned potential PET-MAD and D3 (64 atoms): 286 s on 16 vCPUs (AMD EPYC).", "r²SCAN+rVV10 relaxation of a slab in our DFT code, 4 runs (16 to 64 atoms): 22 to 497 s each on 16 vCPUs (AMD EPYC, Intel Xeon).", "r²SCAN+rVV10 single point of a slab in our DFT code (64 atoms): 195 s on 60 vCPUs (Intel Xeon).", "r²SCAN+rVV10 single point of a slab in our DFT code, 2 runs (16 to 48 atoms): 61 to 96 s each on 16 vCPUs (AMD EPYC, Intel Xeon)."]}